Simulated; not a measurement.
{"formula": "Ba2Pt4ZnIn3", "space_group": "P-4m2", "property": "Bader charges", "method": {"name": "r²SCAN, with Bader's analysis of the density", "program": "our DFT code", "known_error": "In our tests on over 100 crystals, our DFT code's and VASP's mean charges of an element differed by 0.01 e in the median, and by about 0.3 e at most, in perchlorates, where our DFT code's match a calculation with all the electrons."}, "notes": ["Sites are numbered by element in the order of the structure's list, and are given only where an element's atoms differ by 0.05 e or more.", "A Bader charge is not an oxidation state: in a salt it's usually smaller, and in an alloy it also counts how the atoms share the space.", "Our own script averages the atoms' charges, and gives any maximum of the density on a bond between two like atoms of a non-metal or metalloid to those atoms.", "Electrons between the atoms, as in an electride, count as an atom's unless the density has a maximum there.", "The values leave out spin–orbit coupling."], "structure": {"cell": {"a": 4.763, "c": 10.479}, "sites": [["Ba", "2g", 0, 0.5, 0.2448], ["Pt", "1a", 0, 0, 0], ["Pt", "1b", 0.5, 0.5, 0], ["Pt", "2g", 0, 0.5, 0.6187], ["Zn", "1c", 0.5, 0.5, 0.5], ["In", "1d", 0, 0, 0.5], ["In", "2g", 0, 0.5, 0.8771]], "relaxed_in": "r²SCAN", "starting_structure": "a calculated one from the Alexandria database"}, "values": {"mean_charges_e": {"Ba": 1.33, "Pt": -1.17, "Zn": 0.33, "In": 0.55}, "charges_of_unlike_sites_e": {"Pt1": -1.03, "Pt2": -1.03, "Pt3": -1.3}, "mean_basin_volumes_Å3": {"Ba": 25.7, "Pt": 27.7, "Zn": 16.4, "In": 19.6}}, "ground_state": {"method": "r²SCAN", "program": "our DFT code", "energy_above_hull_meV_per_atom": 50, "magnetic_order": "none"}, "run_times": {"this_property": ["Our DFT code, r²SCAN single point with Bader charges (10 atoms, 384 k-points): 43 s on 4 vCPUs (AMD EPYC)."]}}